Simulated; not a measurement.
{"formula": "C13H15ClO7", "space_group": "P1", "property": "spin–orbit splittings at the band edges", "method": {"name": "r²SCAN with spin–orbit coupling", "program": "dft", "known_error": "In our tests on 11 semiconductors with no atom heavier than tellurium, r²SCAN's split-off energies were typically 5% under the measured ones (in Carrier and Wei, arXiv:cond-mat/0403409), while its gaps are usually too narrow, and its spin splittings have had only one test against measurement (Sakano et al., arXiv:1205.3005)."}, "notes": ["The bands, and so the gap, were made self-consistent with spin–orbit coupling, with no atom moved.", "Coordinates of k are in the reciprocal axes of the conventional cell.", "The remaining notes are on the crystal's structure and ground state.", "In a crystal of molecules, the gap in r²SCAN+rVV10 was typically 35 to 45% narrower than by G₀W₀ in our tests."], "structure": {"cell": {"a": 4.926, "b": 5.506, "c": 12.62, "alpha": 98.57, "beta": 94, "gamma": 106.58}, "sites": [["C", "1a", 0, 0, 0], ["C", "1a", -0.0003, 0.2145, 0.451], ["C", "1a", 0.135, 1.0006, 0.2877], ["C", "1a", 0.5844, 0.7239, 0.5903], ["C", "1a", 0.7021, 0.4561, 0.3232], ["C", "1a", 0.7127, 0.4982, 0.4363], ["C", "1a", 0.84, 0.2351, 0.1598], ["C", "1a", 0.8415, 0.2904, 0.2742], ["C", "1a", 0.8589, 0.3777, 0.5001], ["C", "1a", 0.8821, 0.7113, 0.9592], ["C", "1a", 0.9005, 0.6452, 0.8396], ["C", "1a", 0.9814, 0.0769, 0.1164], ["C", "1a", 0.9917, 0.1693, 0.3381], ["H", "1a", -0.0093, 0.6069, 1.0053], ["H", "1a", 0.1215, 0.7295, 0.8253], ["H", "1a", 0.1121, 0.2504, 0.7667], ["H", "1a", 0.2247, 0.0561, 0.9854], ["H", "1a", 0.2279, -0.0066, 0.4603], ["H", "1a", 0.2172, 0.1596, 0.6595], ["H", "1a", 0.4663, 0.6803, 0.2999], ["H", "1a", 0.4658, 0.8621, 0.6058], ["H", "1a", 0.4853, 0.5527, 0.6241], ["H", "1a", 0.6138, 0.3087, 0.7839], ["H", "1a", 0.7221, 0.3192, 0.108], ["H", "1a", 0.7674, 0.7357, 0.7959], ["H", "1a", 0.8052, 0.8111, 0.6269], ["H", "1a", 0.8642, 0.409, 0.5871], ["H", "1a", 0.8905, 0.1033, 0.9531], ["O", "1a", 0.1296, 0.9619, 0.1792], ["O", "1a", 0.1467, 0.1015, 0.5125], ["O", "1a", 0.2687, 0.885, 0.3378], ["O", "1a", 0.2606, 0.1836, 0.7375], ["O", "1a", 0.5671, 0.5725, 0.2598], ["O", "1a", 0.5722, 0.662, 0.4764], ["O", "1a", 0.8235, 0.3773, 0.8008], ["Cl", "1a", 0.5121, 0.5955, 0.983]], "relaxed_in": "r²SCAN+rVV10", "starting_structure": "a measured one from the Crystallography Open Database"}, "values": {"r²SCAN_gap_without_the_coupling_eV": 2.42, "r²SCAN_gap_with_the_coupling_eV": 2.42, "valence_top_at": "zone-boundary point k = (0, 0, 0.5)", "conduction_bottom_at": "near k = (0.49, −0.5, 0.5)", "valence_spin_splitting_meV": 0, "valence_spin_splitting_coefficient_α_eV_Å": "under 0.05", "conduction_spin_splitting_meV": 0, "conduction_spin_splitting_coefficient_α_eV_Å": "under 0.05"}, "ground_state": {"method": "r²SCAN+rVV10", "program": "dft", "energy_above_hull_meV_per_atom": 212, "magnetic_order": "none"}, "notes_on_the_results": {"notes": ["Without the coupling, neither edge is a threefold level that lies clear of the other bands, so no split-off energy is given.", "Spins at the valence edge: the band's two branches lie within 1 meV of each other. Near the zone-boundary point k = (0, 0, 0.5) they have no splitting that is linear in k, or one with a coefficient under 0.05 eV Å.", "Spins at the conduction edge: the band's two branches lie within 1 meV of each other. Near the zone-boundary point k = (0.5, −0.5, 0.5) they have no splitting that is linear in k, or one with a coefficient under 0.05 eV Å.", "The remaining notes are on the crystal's structure and ground state.", "Its volume ends 5% smaller than in the measured structure from which it began. The calculation leaves out thermal and zero-point expansion."]}, "run_times": {"this_property": ["r²SCAN single point, 2 runs (36 atoms): 8 s (32 k-points) and 24 s (140 k-points) on 16 vCPUs (AMD EPYC).", "r²SCAN single point with band energies, 2 runs (36 atoms, 32 k-points): 16 s (bands at 45 k-points) and 29 s (bands at 136 k-points) on 16 vCPUs (AMD EPYC).", "r²SCAN+SOC single point with band energies (36 atoms, 32 k-points, with a search for the band edges over many further k-points): 1.7 min on 16 vCPUs (AMD EPYC).", "Together these used 48 vCPU-minutes."]}}